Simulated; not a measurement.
{"title": "SiHCl₃(g) → SiHCl₂* + Cl*, at whichever two nearby dimer atoms give the lowest path (bare Si and bare Si) on Ge(001)-2×1, with its top layer of Si", "sort": "dissociative adsorption", "process": "epitaxy on Ge from the vapour, or its doping, pretreatment or contamination", "equation": "SiHCl₃(g) → SiHCl₂* + Cl*", "surface": "Ge(001)-2×1, with its top layer of Si: rows of dimers, eight to a cell. It is clean. The site is whichever two nearby dimer atoms give the lowest path (Si and Si), which are bare. In the equation, * marks a group on the surface.", "molecules": ["trichlorosilane"], "series": [{"series": "dissociative adsorption, as the top layers change (reaction: SiHCl₃(g) → SiHCl₂* + Cl*; crystal: Ge; face: (001)-2×1; cover of the other sites: none; site: whichever two nearby dimer atoms give the lowest path)", "what_changes": "the top layers", "here": "with its top layer of Si, at whichever two nearby dimer atoms give the lowest path (bare Si and bare Si)"}, {"series": "dissociative adsorption, as the reaction changes (crystal: Ge; face: (001)-2×1; cover of the other sites: none; top layers: with its top layer of Si; at whichever two nearby dimer atoms give the lowest path (bare Si and bare Si))", "what_changes": "the reaction", "here": "SiHCl₃(g) → SiHCl₂* + Cl*"}], "method": {"slab": "The slab has 7 atomic layers, and was built at the bulk's r²SCAN+rVV10 lattice constants. Its lowest two layers are held, as is the underside's ending of H. The top's reconstruction and cover were chosen, and weren't tested against others. For this record DFT relaxed all but the 64 held atoms of the slab's 144 (Ge₉₆Si₁₆H₃₂), in a periodic cell of 16.00 by 16.00 Å at 90° (2.56 nm²) that is 27.5 Å high.", "dft": "Plane-wave PAW DFT in our DFT code, with a cutoff of 510 eV (around which the plane waves fade out), the single k-point (0.25, 0.25), Gaussian smearing of 0.02 eV and a dipole correction. Each gas is one molecule in a box, at the same cutoff. Structures were converged on r²SCAN+rVV10's own forces, to 0.03 eV/Å unless a doubt says otherwise, by our optimiser, in which a learned potential only chooses the next point. Each energy is then a single point with a search for lower electronic states, magnetic ones included. The values in HSE06-D3(BJ), rev-vdW-DF2 and RPBE are such single points on r²SCAN+rVV10's structures, and not those methods' own minima or saddles. RPBE has no dispersion term, so can put a state that dispersion binds, as it does a large adsorbed molecule, far too high.", "search": "Paths were searched with the potential PET-MAD (PET-MAD-S 1.6, learned from r²SCAN without spin), with D3(BJ) added. From 10 choices of reacting atoms it relaxed 144 poses with the bonds half made, tried to climb from 22 of them to saddles, and drove the bonds from 10 other starts, and found 4 paths, repeats included. The choices were of these sorts: the two halves go to the two atoms of one dimer; the two halves go to neighbouring atoms of two dimers in one row; the two halves go to facing atoms of two dimer rows; the two halves go to opposite ends of two neighbouring dimers. 3 of the lowest paths were then tried in DFT. The record gives one that runs downhill from the gas if there is one, and otherwise the lowest, preferring those without side reactions. Each saddle has a negative curvature in DFT, and was followed down on both sides. A lower path, or another reaction altogether, may exist. Any barrier between the gas and the path's start wasn't searched for in DFT.", "zero_point_terms": "They are harmonic, from the vibrations of 13 atoms at and around the reacting bonds, with all the others held. Each is for r²SCAN+rVV10's own states, and needn't suit a method whose value is between others. ", "warnings": "The optimiser's points go through the program's interface for dynamics, which can warn of a trajectory's energy whenever the search jumps to an unrelated structure. A real change of electronic state at a given structure shows against its single point, and is then listed as a doubt."}, "known_errors": ["This sort of step missed our check against measurements. Against 3 measured activation energies of hydrides' and HCl's sticking on Si(001) and Ge(001), with zero-point terms added and the lowest of our mechanisms for each, r²SCAN+rVV10 was off by 0.33 eV on average (98% of their mean size), and too low in each. On the same structures the error was 0.26 eV (77%) in HSE06-D3(BJ), 0.21 eV (62%) in rev-vdW-DF2, 0.19 eV (57%) in RPBE. An apparent activation energy of sticking is only a rough measure of the saddle's energy from the gas.", "In 94 random steps of this kind, a second search with two to four times the tries found a path more than 0.1 eV lower, or one with no barrier, in 6, where barriers averaged 1.0 eV. Six slower ones hadn't ended, and neither search can find a mechanism that wasn't among its routes.", "On our structures, mostly of non-metals, VASP's single points repeated 133 of r²SCAN+rVV10's barriers to 0.008 eV on average (1% of their mean size), and 159 reaction energies to 0.012 eV (1%). A finer k-mesh moved such values by under 0.01 eV on average (under 1%), and by 0.17 eV at most.", "Energies are electronic ones, extrapolated to no smearing, with no zero-point, thermal or entropy terms and no spin–orbit coupling. They hold for this slab and coverage, and the slab's size wasn't varied for this case."], "doubts": ["Some of these results are doubtful; see the notes after them."], "reacting_bonds": {"site_and_mechanism": "the two halves go to facing atoms of two dimer rows", "bonds_to_form": ["Si145–Si10", "Cl146–Si11"], "bonds_to_break": ["Si145–Cl146"]}, "outcome": "One saddle was found on the path.", "values": [{"quantity": "barrier", "definition": "The energy of the saddle less that of the adsorbed complex. The path itself starts 0.13 eV above the latter, and no barrier between those two was calculated.", "eV": null}, {"quantity": "saddle's energy from the gas", "definition": "The energy of the saddle less that of the reactants apart. It's negative where the saddle lies below the gas's level.", "eV": null}, {"quantity": "reverse barrier", "definition": "The energy of the saddle less that of the path's end.", "eV": null}, {"quantity": "largest rise", "definition": "Each method's own largest rise from one state to a later one, between the reactants and the products, among the states that it calculated. In r²SCAN+rVV10 it's from the adsorbed complex to the saddle.", "eV": null}, {"quantity": "adsorption energy", "definition": "The energy of the adsorbed complex less that of the reactants apart. It's negative where the gas binds, before it reacts. Only places near the reacting sites were searched.", "eV": {"r²SCAN+rVV10": -0.48, "HSE06-D3(BJ)": -0.71, "rev-vdW-DF2": -0.42, "RPBE": 0.46}, "agreement": "The slab's 3 methods with dispersion agree on the sign, and span 0.29 eV, or 60% of r²SCAN+rVV10's value. RPBE, without dispersion, has the opposite sign to r²SCAN+rVV10.", "zero_point_term_to_add_eV": {"r²SCAN+rVV10": 0.01}}, {"quantity": "reaction energy", "definition": "The energy of the path's end less that of the reactants apart. It's negative where the step releases energy. The product is the minimum in which this path ends, and may not be the lowest.", "eV": {"r²SCAN+rVV10": -1.86, "HSE06-D3(BJ)": -1.95, "rev-vdW-DF2": -1.67, "RPBE": -0.97}, "agreement": "The slab's 3 methods with dispersion agree on the sign, and span 0.28 eV, or 15% of r²SCAN+rVV10's value. RPBE, without dispersion, has the same sign as r²SCAN+rVV10.", "zero_point_term_to_add_eV": {"r²SCAN+rVV10": 0.02}}, {"quantity": "reaction energy to the lowest product found", "definition": "The same equation's energy, to the lowest product of a separate search over sites and conformers, which a learned potential proposed and DFT relaxed. No path to that product was calculated. This case's series take this value. Its route or site, before it relaxed: the two halves go to the two atoms of one dimer. In it Si11 is bonded to Si145, Si12, Ge27 and Ge23; Si12 is bonded to Cl146, Si11, Ge24 and Ge28; Si145 is bonded to H149, Cl148, Cl147 and Si11; Cl146 is bonded to Si12.", "eV": {"r²SCAN+rVV10": -2.45, "HSE06-D3(BJ)": -2.63, "rev-vdW-DF2": -2.2, "RPBE": -1.5}, "agreement": "The slab's 3 methods with dispersion agree on the sign, and span 0.43 eV, or 18% of r²SCAN+rVV10's value. RPBE, without dispersion, has the same sign as r²SCAN+rVV10."}], "notes": ["No rate is given, since the barrier or the vibrations that were calculated don't support one."], "states": {"about": "All of these are r²SCAN+rVV10's, unless a key names another method. An atom's number is its place in the cell, and a bonded neighbour is any atom within about 1.3 times the sum of the covalent radii, which at a saddle can be a mere contact. Energies count from the surface before the step, with any arriving gas far away. An imaginary wavenumber is from DFT's curvature along a direction that the optimiser's model gave, so its size is a lower limit. Stiff vibrations are the harmonic ones above 1300 cm⁻¹, of the atoms around the reacting bonds alone. Bader's charges are left out where their basins were doubtful, and on a slab with covalent bonds between like atoms, where their signs can mislead. Löwdin's are on another scale, and are too positive by the electrons that their orbitals miss, as their mean shows. A slab's gap and edges are those of the whole thin slab at its k-points, surface states and underside included, so they aren't the material's own. Those points omit Γ, so they can overstate even the slab's gap, and serve only to compare states. Where a molecule has no bound empty level, its LUMO is a state of its box. The dipole is the whole cell's, and is positive where its positive end is on top.", "in_order": [{"state": "the surface before the step", "is": "a minimum", "bonded_neighbours_Å": {"Si10": "Si9 2.34, Ge22 2.40, Ge26 2.40", "Si11": "Si12 2.34, Ge27 2.45, Ge23 2.45"}, "loewdin_charges_e": {"Si10": 0.26, "Si11": -0.07, "mean of all atoms": 0.03}, "gap_eV": {"r²SCAN+rVV10": 0.48, "HSE06-D3(BJ)": 0.82}, "band_edges_from_the_vacuum_eV": {"r²SCAN+rVV10": {"highest_filled": -5.23, "lowest_empty": -4.75}, "HSE06-D3(BJ)": {"highest_filled": -5.36, "lowest_empty": -4.54}}, "dipole_e_Å": -0.45}, {"state": "the arriving gas", "is": "a molecule of SiHCl₃", "lengths_Å": {"Si145–Cl146": 2.03}, "stiff_vibrations_per_cm": [2303], "bonded_neighbours_Å": {"Si145": "H149 1.47, Cl148 2.03, Cl146 2.03, Cl147 2.03", "Cl146": "Si145 2.03"}, "loewdin_charges_e": {"Si145": 1.09, "Cl146": -0.22, "mean of all atoms": 0.07}, "homo_lumo_gap_eV": {"r²SCAN+rVV10": 7.45, "HSE06-D3(BJ)": 8.21}}, {"state": "the adsorbed complex", "is": "a minimum off the path, the lowest that was found with the gas whole, which may lie at another site", "energy_eV": -0.48, "lengths_Å": {"Si145–Cl146": 2.13, "Cl146–Si15": 2.52, "Si145–Si14": 3.34}, "stiff_vibrations_per_cm": [2295], "bonded_neighbours_Å": {"Si14": "Si13 2.34, Ge26 2.45, Ge30 2.45", "Si15": "Si16 2.41, Ge27 2.43, Ge31 2.43, Cl146 2.52", "Si145": "H149 1.46, Cl148 2.01, Cl147 2.02, Cl146 2.13", "Cl146": "Si145 2.13, Si15 2.52"}, "loewdin_charges_e": {"Si14": -0.12, "Si15": 0.28, "Si145": 1.02, "Cl146": -0.09, "mean of all atoms": 0.03}, "gap_eV": {"r²SCAN+rVV10": 0.47, "HSE06-D3(BJ)": 0.82}, "dipole_e_Å": -0.22, "other_bonds_since_the_reactants": "Si15–Cl146 formed"}, {"state": "the path's start", "is": "a minimum", "energy_eV": -0.35, "lengths_Å": {"Si145–Si10": 3.57, "Cl146–Si11": 3.2, "Si145–Cl146": 2.05}}, {"state": "the saddle", "is": "a saddle", "energy_eV": -0.31, "lengths_Å": {"Si145–Si10": 3.09, "Cl146–Si11": 2.45, "Si145–Cl146": 2.18}, "angles_deg": {"Cl146–Si145–Si10": 159, "Si145–Cl146–Si11": 103}, "imaginary_wavenumber_per_cm": 102, "stiff_vibrations_per_cm": [2269], "bonded_neighbours_Å": {"Si10": "Si9 2.31, Ge26 2.45, Ge22 2.45", "Si11": "Si12 2.37, Ge23 2.43, Ge27 2.43, Cl146 2.45", "Si145": "H149 1.47, Cl147 2.02, Cl148 2.02, Cl146 2.18", "Cl146": "Si145 2.18, Si11 2.45"}, "loewdin_charges_e": {"Si10": -0.13, "Si11": 0.32, "Si145": 0.98, "Cl146": -0.1, "mean of all atoms": 0.03}, "gap_eV": {"r²SCAN+rVV10": 0.56, "HSE06-D3(BJ)": 0.88}, "dipole_e_Å": -0.24}, {"state": "the path's end", "is": "a minimum", "energy_eV": -1.86, "lengths_Å": {"Si145–Si10": 2.33, "Cl146–Si11": 2.1, "Si145–Cl146": 4.93}, "stiff_vibrations_per_cm": [2243], "bonded_neighbours_Å": {"Si10": "Si145 2.33, Si9 2.39, Ge22 2.42, Ge26 2.43", "Si11": "Cl146 2.10, Si12 2.43, Ge23 2.44, Ge27 2.44", "Si145": "H149 1.48, Cl148 2.03, Cl147 2.19, Si10 2.33", "Cl146": "Si11 2.10"}, "loewdin_charges_e": {"Si10": 0.01, "Si11": 0.43, "Si145": 0.78, "Cl146": -0.26, "mean of all atoms": 0.03}, "gap_eV": {"r²SCAN+rVV10": 0.32, "HSE06-D3(BJ)": 0.62}, "dipole_e_Å": -0.3, "other_bonds_since_the_reactants": "Si9–Cl147 formed"}]}, "structures": {"about": "Positions in Å of the reacting groups and the atoms that hold them, with the vacuum along +z. The slab is periodic in its plane, so two bonded atoms may be printed a cell apart. The minima and saddles are r²SCAN+rVV10's.", "the path's start": "Si9 1.14 8.00 14.78; Si10 3.33 8.00 15.44; Si11 9.23 8.00 14.85; Si12 11.43 8.00 15.53; Ge22 3.86 5.98 14.17; Ge23 8.12 6.00 14.12; Ge26 3.86 10.02 14.17; Ge27 8.12 10.00 14.12; Si145 6.28 7.99 17.44; Cl146 8.27 7.97 17.91; Cl147 5.41 6.35 18.23; Cl148 5.47 9.70 18.16; H149 6.19 7.96 15.97", "the saddle": "Si9 1.15 8.00 14.83; Si10 3.38 8.00 15.46; Si11 9.14 8.00 15.07; Si12 11.45 8.00 15.61; Ge22 3.87 5.99 14.15; Ge23 8.14 6.02 14.10; Ge26 3.87 10.01 14.15; Ge27 8.14 9.99 14.10; Si145 6.06 8.00 17.00; Cl146 8.21 7.99 17.34; Cl147 5.50 6.31 17.94; Cl148 5.52 9.73 17.90; H149 6.10 7.98 15.54", "the path's end": "Si9 0.97 8.00 14.97; Si10 3.36 8.00 15.13; Si11 8.98 8.00 15.34; Si12 11.38 8.00 15.68; Ge22 3.92 5.89 14.07; Ge23 8.16 6.06 14.12; Ge26 3.92 10.12 14.09; Ge27 8.17 9.94 14.12; Si145 3.03 7.86 17.43; Cl146 7.96 8.00 17.17; Cl147 0.85 7.95 17.42; Cl148 3.64 9.42 18.59; H149 3.27 6.61 18.17"}, "notes_on_the_results": {"doubts": ["One of the potential's lowest adsorbed complexes reacted as DFT relaxed it, by this step or another, so there may be a way with no barrier, or a deeper well before the saddle."]}, "run_times": ["relaxations with the learned potential PET-MAD and D3(BJ) (144 atoms): 96 s on 8 vCPUs (AMD EPYC).", "r²SCAN+rVV10 relaxation in our DFT code, with the learned potential PET-MAD choosing the steps, 13 runs (144 to 151 atoms): 170 to 3,135 s each on 16 vCPUs (AMD EPYC, Intel Xeon, Intel Xeon 6975P-C).", "r²SCAN+rVV10 single point in our DFT code, with a search for lower electronic states, 17 runs (144 to 149 atoms): 422 to 2,909 s each on 16 vCPUs (AMD EPYC, Intel Xeon).", "search for the step's paths with the learned potential PET-MAD and D3(BJ) (149 atoms): 3,723 s on 16 vCPUs (AMD EPYC).", "r²SCAN+rVV10 relaxation of a molecule in our DFT code, with the learned potential PET-MAD choosing the steps (5 atoms): 15 s on 8 vCPUs (AMD EPYC).", "r²SCAN+rVV10 single point of a molecule in our DFT code, with a search for lower electronic states (5 atoms): 18 s on 8 vCPUs (AMD EPYC).", "r²SCAN+rVV10 search for saddles and their ends in our DFT code, with the learned potential PET-MAD choosing the steps, 2 runs (149 atoms): 2,064 to 4,619 s each on 16 vCPUs (AMD EPYC, Intel Xeon).", "rev-vdW-DF2 single point of a molecule in our DFT code, with a search for lower electronic states (5 atoms): 12 s on 8 vCPUs (AMD EPYC).", "RPBE single point of a molecule in our DFT code, with a search for lower electronic states (5 atoms): 7 s on 8 vCPUs (AMD EPYC).", "HSE06-D3(BJ) single point of a molecule in our DFT code, with a search for lower electronic states (5 atoms): 16 s on 8 vCPUs (AMD EPYC).", "rev-vdW-DF2 single point in our DFT code, with a search for lower electronic states, 2 runs (144 to 149 atoms): 136 to 379 s each on 16 vCPUs (AMD EPYC, AMD EPYC 9755).", "RPBE single point in our DFT code, with a search for lower electronic states, 2 runs (144 to 149 atoms): 188 to 366 s each on 16 vCPUs (AMD EPYC, AMD EPYC 9755).", "HSE06-D3(BJ) single point in our DFT code, with a search for lower electronic states (144 atoms): 37 s on one H200.", "rev-vdW-DF2 single points on 3 structures in our DFT code, with a search for lower electronic states (149 atoms): 410 s on 16 vCPUs (AMD EPYC).", "RPBE single points on 3 structures in our DFT code, with a search for lower electronic states (149 atoms): 516 s on 16 vCPUs (AMD EPYC).", "HSE06-D3(BJ) single points on 3 structures in our DFT code, with a search for lower electronic states (149 atoms): 102 s on one H200.", "r²SCAN+rVV10 force constants by finite differences in our DFT code, 5 runs (144 to 149 atoms): 1,116 to 19,839 s each on 16 vCPUs (AMD EPYC, Intel Xeon).", "r²SCAN+rVV10 force constants by finite differences in our DFT code (5 atoms): 65 s on 8 vCPUs (AMD EPYC).", "rev-vdW-DF2 single points on 2 structures in our DFT code, with a search for lower electronic states (149 atoms): 1,098 s on 16 vCPUs (Intel Xeon).", "RPBE single points on 2 structures in our DFT code, with a search for lower electronic states (149 atoms): 605 s on 16 vCPUs (Intel Xeon).", "HSE06-D3(BJ) single points on 2 structures in our DFT code, with a search for lower electronic states (149 atoms): 76 s on one H100.", "search for the lowest product with the learned potential PET-MAD and D3(BJ) (149 atoms): 476 s on 16 vCPUs (AMD EPYC).", "a run of our DFT code that needed more memory (149 atoms): 900 s on 16 vCPUs (AMD EPYC 9755).", "HSE06-D3(BJ) single point in our DFT code, with a search for lower electronic states (149 atoms): 1,807 s on 32 vCPUs (AMD EPYC 9755)."]}